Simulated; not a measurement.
{"formula": "CaYMo2O8", "space_group": "I-4", "property": "a calculation that gave no result", "of": {"calculation": "magnetocrystalline anisotropy", "settings": {"functional": "r2SCAN", "self-consistent": false}}, "method": {"name": "magnetocrystalline anisotropy, for the crystal as relaxed in r²SCAN+U (U = 2.7 eV on Mo)", "program": "dft"}, "notes": ["The remaining notes are on the crystal's structure and ground state.", "The gap in r²SCAN+U may be too narrow, but a U on Mo or W can also open a gap in a crystal that is really a metal.", "r²SCAN+U can choose the wrong magnetic order, or give one to a crystal that really has none.", "A U can give moments to a compound with one d electron that really has none, as it does the metal SrVO₃, and VO₂, whose ions really pair."], "structure": {"cell": {"a": 5.195, "c": 11.231}, "sites": [["Ca", "2a", 0, 0, 0], ["Y", "2c", 0, 0.5, 0.25], ["Mo", "2b", 0, 0, 0.5], ["Mo", "2d", 0, 0.5, 0.75], ["O", "8g", 0.1589, 0.2414, 0.4148], ["O", "8g", 0.1729, 0.7568, 0.8311]], "relaxed_in": "r²SCAN+U (U = 2.7 eV on Mo)", "starting_structure": "a calculated one from the Alexandria database"}, "ground_state": {"method": "r²SCAN+U", "program": "dft", "energy_above_hull_meV_per_atom": 28, "magnetic_order": "antiferromagnetic"}, "notes_on_the_results": {"notes": ["The anisotropy is not settled, since second variation couldn't be solved, and self-consistent runs alone aren't made for an order of so low a symmetry. The finest k-mesh has 64 points, with a smearing of 0.05 eV."]}, "run_times": {"this_calculation": ["r²SCAN single point with force-theorem magnetic anisotropy, stopped by an error (24 atoms, 40 k-points, spin-polarised): 81 s on 16 vCPUs (AMD EPYC).", "r²SCAN single point, 2 runs (24 atoms, spin-polarised): 38 s (40 k-points) and 63 s (64 k-points) on 16 vCPUs (AMD EPYC).", "pymatgen, Ewald sums of magnetic dipoles: 1 s on 4 vCPUs (AMD EPYC).", "Together these used 49 vCPU-minutes."]}}